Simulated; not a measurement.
{"material": "amorphous Ta₀.₉Sr₀.₁O₁.₇₁N₀.₄₃ on InP", "family": "amorphous insulators on silicon, germanium and other cubic channels", "design": {"channel": "InP", "host": "Ta", "guest": "Sr", "share": 0.1, "nitrogen": 0.2}, "what": "one periodic stack of amorphous Ta₀.₉Sr₀.₁O₁.₇₁N₀.₄₃ and InP(001), with two interfaces", "formula": "In48Sr4Ta39N21O82P40", "method": "A stack is periodic, with two abrupt interfaces on InP(001), and has no native oxide, interlayer, hydrogen or fixed charge. Both of the channel's faces end in In. The insulator has just enough extra anions to take the electrons of the faces' cut bonds. The insulator was melted and quenched between the faces by the learned potential PET-MAD, with every mass set to 25 u, under restraints that keep the channel whole, its back bonds free of anions, the anions apart and the film unpolarised. Then r²SCAN relaxed it for up to about eight steps at one k-point, with the channel's inner planes held, and lined up the two sides by the potentials at their atoms. The insulator's edges are medians over 6 cells of the glass alone, which PET-MAD quenched and r²SCAN relaxed. They are from PBE0 with 1/ε∞ of exact exchange, in one snapshot of PET-MAD's zero-point and 300 K vibrations. The channel's edges are HSE06's at r²SCAN's lattice, with the valence edge raised as spin–orbit coupling raises r²SCAN's. The code is our DFT code, but for the channel's lattice and spin–orbit shift and the glass's ε∞, which are VASP's.", "check_against_measurements": {"summary": "This method failed its check, against internal photoemission from one group on 12 channels and photoemission from seven groups on silicon. Between channels, a change in the insulator's conduction edge over the channel's valence edge was 0.68 eV off (root mean square), where 0.5 was allowed and predicting no change gives 0.70. A change of insulator was 0.69 eV off for electrons, against 0.64, and 0.87 for holes, against 0.92. Without silica, both were about twice as far off as predicting no change. Against internal photoemission, the conduction edges of insulators other than silica lay 0.5 eV too low on silicon, on average, and 0.5 eV too high on germanium. Barriers for holes were 0.7 eV too high on average, and Al₂O₃'s and HfO₂'s on silicon 0.9 to 2.3 eV too high. Nine of the alloy channels weren't compared, SiGe among them. The channel's gap, which the barrier for electrons subtracts, is unchecked, as are the density, the permittivity and the bonds.", "properties": {}}, "caveats": ["The potential feels no long-range field, and it sets where the ions near the interface end up, and so the interface's dipole. Melting eight pairs again in r²SCAN moved their mean barriers by up to 0.7 eV, and the standard errors leave that out.", "A stack has a gap if r²SCAN gives it over 0.3 eV at its one k-point. The others are averaged in, and the mean is unsound if they are the majority.", "By our own rule, a cell is partly crystallised if its cations' strongest Bragg peak is over half a perfect crystal's. Glassy ones have 0.15 to 0.4 of it, and some lie between.", "The hybrid's gaps of these glasses can miss those of real films by about 2 eV either way. Silica's is 9.9 eV against a measured 8.9 (Afanas'ev and Stesmans, 2000)."], "this_stack": {"electron_barrier_ev": 1.662, "hole_barrier_ev": 1.366, "r2scan_gap_at_one_k_point_ev": 1.681}, "mean_of_all_stacks": {"electron_barrier_ev": 1.548, "hole_barrier_ev": 1.48, "percent_with_a_gap": 100.0}, "partly_crystallised": false, "strongest_bragg_peak_of_the_cations": 0.201, "mean_atom_of_the_channel_faces": {"bonds_to_insulator_anions": 2.375, "bonds_to_insulator_cations": 0.188, "bonds_along_the_face": 0.0, "share_with_under_four_bonds": 0.0}, "largest_force_left_ev_angstrom": 0.118, "quench_ps": 13.8, "structure_from_learned_potential": {"lattice_angstrom": [[11.81, 0.0, 0.0], [0.0, 11.81, 0.0], [0.0, 0.0, 32.323]], "sites_fractional": [["In", 0.9854, 0.999, 0.4548], ["In", 0.2126, 0.1993, 0.4586], ["In", 0.9682, 0.4974, 0.4559], ["In", 0.2574, 0.7653, 0.4478], ["In", 0.5147, 0.9855, 0.4503], ["In", 0.7846, 0.2661, 0.4562], ["In", 0.5205, 0.5383, 0.4663], ["In", 0.7547, 0.7402, 0.4624], ["P", 0.124, 0.3684, 0.4159], ["P", 0.3785, 0.123, 0.4151], ["P", 0.1176, 0.8831, 0.4078], ["P", 0.3765, 0.6179, 0.4114], ["P", 0.627, 0.3839, 0.42], ["P", 0.8721, 0.1267, 0.4065], ["P", 0.6386, 0.8633, 0.4061], ["P", 0.8713, 0.6316, 0.4077], ["In", 0.0045, 0.2533, 0.3655], ["In", 0.2534, 0.0038, 0.3645], ["In", 0.0003, 0.7507, 0.3634], ["In", 0.2456, 0.4922, 0.3676], ["In", 0.5037, 0.2569, 0.3687], ["In", 0.7493, 0.9999, 0.3633], ["In", 0.4981, 0.7469, 0.3649], ["In", 0.7459, 0.4985, 0.3658], ["P", 0.125, 0.125, 0.3197], ["P", 0.375, 0.375, 0.3197], ["P", 0.125, 0.625, 0.3197], ["P", 0.375, 0.875, 0.3197], ["P", 0.625, 0.125, 0.3197], ["P", 0.875, 0.375, 0.3197], ["P", 0.625, 0.625, 0.3197], ["P", 0.875, 0.875, 0.3197], ["In", 0.0, 0.0, 0.274], ["In", 0.25, 0.25, 0.274], ["In", 0.0, 0.5, 0.274], ["In", 0.25, 0.75, 0.274], ["In", 0.5, 0.0, 0.274], ["In", 0.75, 0.25, 0.274], ["In", 0.5, 0.5, 0.274], ["In", 0.75, 0.75, 0.274], ["P", 0.125, 0.375, 0.2284], ["P", 0.375, 0.125, 0.2284], ["P", 0.125, 0.875, 0.2284], ["P", 0.375, 0.625, 0.2284], ["P", 0.625, 0.375, 0.2284], ["P", 0.875, 0.125, 0.2284], ["P", 0.625, 0.875, 0.2284], ["P", 0.875, 0.625, 0.2284], ["In", 0.0, 0.25, 0.1827], ["In", 0.25, 0.0, 0.1827], ["In", 0.0, 0.75, 0.1827], ["In", 0.25, 0.5, 0.1827], ["In", 0.5, 0.25, 0.1827], ["In", 0.75, 0.0, 0.1827], ["In", 0.5, 0.75, 0.1827], ["In", 0.75, 0.5, 0.1827], ["P", 0.125, 0.125, 0.137], ["P", 0.375, 0.375, 0.137], ["P", 0.125, 0.625, 0.137], ["P", 0.375, 0.875, 0.137], ["P", 0.625, 0.125, 0.137], ["P", 0.875, 0.375, 0.137], ["P", 0.625, 0.625, 0.137], ["P", 0.875, 0.875, 0.137], ["In", 0.9964, 0.0095, 0.0892], ["In", 0.2559, 0.2414, 0.0916], ["In", 0.9938, 0.5053, 0.0936], ["In", 0.2552, 0.7472, 0.0947], ["In", 0.5011, 0.0012, 0.0907], ["In", 0.7506, 0.2492, 0.0891], ["In", 0.5113, 0.4913, 0.0919], ["In", 0.7392, 0.7602, 0.0917], ["P", 0.1231, 0.3725, 0.0527], ["P", 0.3847, 0.1267, 0.0414], ["P", 0.1432, 0.8844, 0.0522], ["P", 0.3916, 0.6304, 0.0506], ["P", 0.6504, 0.3926, 0.0441], ["P", 0.8719, 0.1294, 0.0355], ["P", 0.6244, 0.8862, 0.0412], ["P", 0.8639, 0.6299, 0.0501], ["In", 0.9816, 0.2968, 0.0012], ["In", 0.2915, 0.9619, 0.0014], ["In", 0.9983, 0.7638, 0.0171], ["In", 0.238, 0.5235, 0.0183], ["In", 0.5163, 0.2706, 0.0046], ["In", 0.7297, 0.012, 0.9846], ["In", 0.522, 0.7337, 0.9978], ["In", 0.7874, 0.535, 0.9831], ["O", 0.1777, 0.7329, 0.715], ["O", 0.8311, 0.8805, 0.6336], ["N", 0.1915, 0.9998, 0.9493], ["Ta", 0.9901, 0.3531, 0.8972], ["Ta", 0.8176, 0.0551, 0.6177], ["O", 0.3783, 0.2819, 0.601], ["O", 0.6676, 0.0402, 0.5795], ["N", 0.1448, 0.1966, 0.6026], ["O", 0.4544, 0.1008, 0.5597], ["Ta", 0.1247, 0.0233, 0.6227], ["O", 0.2808, 0.0236, 0.6029], ["O", 0.835, 0.2125, 0.5943], ["O", 0.2112, 0.637, 0.5669], ["N", 0.5428, 0.5493, 0.8762], ["O", 0.3241, 0.6569, 0.8691], ["O", 0.3255, 0.6093, 0.6772], ["O", 0.1345, 0.9549, 0.6764], ["Ta", 0.0839, 0.8514, 0.7174], ["Ta", 0.1672, 0.3062, 0.6489], ["O", 0.4843, 0.0445, 0.6446], ["Ta", 0.26, 0.2414, 0.8312], ["Ta", 0.7762, 0.3546, 0.6127], ["O", 0.6354, 0.3123, 0.6291], ["O", 0.1338, 0.9235, 0.8653], ["O", 0.7978, 0.6547, 0.681], ["O", 0.8246, 0.589, 0.4988], ["Ta", 0.105, 0.6919, 0.5283], ["O", 0.281, 0.2283, 0.9542], ["O", 0.2682, 0.204, 0.5201], ["Ta", 0.5467, 0.5181, 0.9336], ["Ta", 0.0733, 0.2954, 0.7435], ["Ta", 0.8181, 0.7792, 0.9107], ["O", 0.9411, 0.7891, 0.7207], ["O", 0.3813, 0.8292, 0.9713], ["N", 0.1586, 0.7473, 0.9301], ["Ta", 0.6896, 0.241, 0.918], ["Ta", 0.4942, 0.8686, 0.7839], ["O", 0.1002, 0.25, 0.8737], ["O", 0.3079, 0.3533, 0.8747], ["O", 0.1705, 0.8116, 0.5014], ["O", 0.9502, 0.5653, 0.7851], ["O", 0.9164, 0.6945, 0.861], ["O", 0.7185, 0.0679, 0.6611], ["Ta", 0.1703, 0.1433, 0.9228], ["Ta", 0.1953, 0.5609, 0.7097], ["Ta", 0.5192, 0.9815, 0.5913], ["O", 0.2099, 0.4799, 0.9551], ["Ta", 0.7379, 0.9983, 0.5201], ["O", 0.0707, 0.2663, 0.9463], ["O", 0.8904, 0.969, 0.7695], ["O", 0.5808, 0.662, 0.6517], ["O", 0.941, 0.3415, 0.7656], ["Sr", 0.4801, 0.2443, 0.6744], ["O", 0.3497, 0.8794, 0.8881], ["O", 0.429, 0.9918, 0.8155], ["Ta", 0.4586, 0.5611, 0.6525], ["Ta", 0.9442, 0.8207, 0.5917], ["O", 0.4974, 0.4449, 0.6837], ["O", 0.7244, 0.2963, 0.7976], ["O", 0.6303, 0.1701, 0.969], ["Ta", 0.5835, 0.9788, 0.6897], ["O", 0.0034, 0.7022, 0.6283], ["O", 0.9276, 0.0993, 0.8328], ["O", 0.7394, 0.8584, 0.9503], ["O", 0.2772, 0.5896, 0.7635], ["O", 0.7121, 0.5338, 0.8159], ["N", 0.4845, 0.71, 0.8051], ["O", 0.3899, 0.2341, 0.8042], ["N", 0.7049, 0.8638, 0.7027], ["Ta", 0.0052, 0.5858, 0.8401], ["Ta", 0.4842, 0.7829, 0.514], ["O", 0.8777, 0.4392, 0.6469], ["O", 0.6964, 0.7397, 0.8734], ["O", 0.0428, 0.2849, 0.6832], ["O", 0.7724, 0.6937, 0.5952], ["O", 0.4121, 0.6253, 0.9438], ["Ta", 0.0305, 0.0402, 0.7897], ["O", 0.9674, 0.5153, 0.577], ["O", 0.1882, 0.4111, 0.7254], ["O", 0.2181, 0.4178, 0.5441], ["Ta", 0.6125, 0.6404, 0.8383], ["N", 0.0648, 0.5058, 0.8915], ["O", 0.8332, 0.9146, 0.4814], ["N", 0.0771, 0.9077, 0.5883], ["N", 0.9512, 0.7294, 0.5436], ["O", 0.4, 0.8571, 0.4712], ["O", 0.7462, 0.0648, 0.916], ["O", 0.7299, 0.1468, 0.5018], ["Ta", 0.714, 0.7627, 0.6495], ["N", 0.6011, 0.6867, 0.492], ["O", 0.9151, 0.4225, 0.8455], ["O", 0.4646, 0.8406, 0.57], ["Ta", 0.2787, 0.9649, 0.8449], ["Ta", 0.3009, 0.6787, 0.8115], ["Sr", 0.0451, 0.2896, 0.5371], ["Ta", 0.3094, 0.373, 0.9323], ["O", 0.1636, 0.3129, 0.7943], ["O", 0.0959, 0.6189, 0.0], ["N", 0.024, 0.5717, 0.7021], ["N", 0.4494, 0.3927, 0.9588], ["O", 0.5723, 0.1018, 0.7236], ["N", 0.8541, 0.2488, 0.8996], ["N", 0.738, 0.4444, 0.5667], ["O", 0.788, 0.7121, 0.7693], ["Ta", 0.8797, 0.6149, 0.7306], ["Ta", 0.0066, 0.5429, 0.6411], ["O", 0.6712, 0.397, 0.9342], ["N", 0.6464, 0.9094, 0.7902], ["N", 0.9381, 0.437, 0.9594], ["O", 0.1406, 0.6581, 0.8245], ["N", 0.6352, 0.6186, 0.9672], ["O", 0.291, 0.8352, 0.8039], ["Ta", 0.8855, 0.0874, 0.888], ["O", 0.2783, 0.2462, 0.6794], ["N", 0.1529, 0.4755, 0.6435], ["O", 0.016, 0.0714, 0.9193], ["O", 0.1068, 0.9039, 0.7706], ["O", 0.9656, 0.0694, 0.6366], ["O", 0.6003, 0.8765, 0.6331], ["Ta", 0.0352, 0.5734, 0.9463], ["Sr", 0.5474, 0.3092, 0.5566], ["Ta", 0.3189, 0.7449, 0.9205], ["O", 0.3766, 0.6617, 0.516], ["O", 0.4768, 0.889, 0.7261], ["Ta", 0.3004, 0.1692, 0.5746], ["O", 0.7908, 0.4848, 0.7389], ["O", 0.4428, 0.4497, 0.5149], ["O", 0.2835, 0.1156, 0.8788], ["O", 0.5983, 0.2204, 0.8753], ["Ta", 0.8125, 0.4169, 0.7937], ["O", 0.0967, 0.586, 0.4865], ["Ta", 0.326, 0.5232, 0.5495], ["Ta", 0.7741, 0.8646, 0.7565], ["O", 0.856, 0.9655, 0.5636], ["O", 0.0704, 0.125, 0.4853], ["Ta", 0.0787, 0.8925, 0.9248], ["O", 0.9118, 0.9036, 0.8927], ["Sr", 0.5775, 0.1535, 0.8017], ["O", 0.982, 0.8821, 0.9703], ["N", 0.903, 0.668, 0.9437], ["N", 0.5955, 0.9307, 0.5087], ["Ta", 0.8315, 0.5796, 0.5562], ["N", 0.0547, 0.1357, 0.7474], ["O", 0.1906, 0.0856, 0.8128], ["O", 0.9079, 0.3562, 0.4863], ["O", 0.4192, 0.5133, 0.5983]]}, "structure_after_r2scan": {"lattice_angstrom": [[11.81, 0.0, 0.0], [0.0, 11.81, 0.0], [0.0, 0.0, 32.323]], "sites_fractional": [["In", 0.9887, 0.9958, 0.4571], ["In", 0.211, 0.2035, 0.4607], ["In", 0.9877, 0.5066, 0.4581], ["In", 0.2426, 0.7581, 0.4529], ["In", 0.5104, 0.9882, 0.4453], ["In", 0.79, 0.2715, 0.458], ["In", 0.5138, 0.5417, 0.4624], ["In", 0.7467, 0.7386, 0.4639], ["P", 0.1273, 0.3721, 0.4167], ["P", 0.3738, 0.1292, 0.4145], ["P", 0.1157, 0.8805, 0.4082], ["P", 0.3696, 0.6235, 0.4102], ["P", 0.6284, 0.3849, 0.4206], ["P", 0.8741, 0.1271, 0.4085], ["P", 0.6398, 0.8633, 0.4052], ["P", 0.8725, 0.6315, 0.4109], ["In", 0.0047, 0.2539, 0.3665], ["In", 0.2515, 0.0018, 0.3653], ["In", 0.9978, 0.7492, 0.3641], ["In", 0.2473, 0.4935, 0.3669], ["In", 0.5049, 0.2591, 0.3689], ["In", 0.7517, 0.0019, 0.3637], ["In", 0.4971, 0.7474, 0.365], ["In", 0.7485, 0.5001, 0.367], ["P", 0.125, 0.125, 0.3197], ["P", 0.375, 0.375, 0.3197], ["P", 0.125, 0.625, 0.3197], ["P", 0.375, 0.875, 0.3197], ["P", 0.625, 0.125, 0.3197], ["P", 0.875, 0.375, 0.3197], ["P", 0.625, 0.625, 0.3197], ["P", 0.875, 0.875, 0.3197], ["In", 0.0, 0.0, 0.274], ["In", 0.25, 0.25, 0.274], ["In", 0.0, 0.5, 0.274], ["In", 0.25, 0.75, 0.274], ["In", 0.5, 0.0, 0.274], ["In", 0.75, 0.25, 0.274], ["In", 0.5, 0.5, 0.274], ["In", 0.75, 0.75, 0.274], ["P", 0.125, 0.375, 0.2284], ["P", 0.375, 0.125, 0.2284], ["P", 0.125, 0.875, 0.2284], ["P", 0.375, 0.625, 0.2284], ["P", 0.625, 0.375, 0.2284], ["P", 0.875, 0.125, 0.2284], ["P", 0.625, 0.875, 0.2284], ["P", 0.875, 0.625, 0.2284], ["In", 0.0, 0.25, 0.1827], ["In", 0.25, 0.0, 0.1827], ["In", 0.0, 0.75, 0.1827], ["In", 0.25, 0.5, 0.1827], ["In", 0.5, 0.25, 0.1827], ["In", 0.75, 0.0, 0.1827], ["In", 0.5, 0.75, 0.1827], ["In", 0.75, 0.5, 0.1827], ["P", 0.125, 0.125, 0.137], ["P", 0.375, 0.375, 0.137], ["P", 0.125, 0.625, 0.137], ["P", 0.375, 0.875, 0.137], ["P", 0.625, 0.125, 0.137], ["P", 0.875, 0.375, 0.137], ["P", 0.625, 0.625, 0.137], ["P", 0.875, 0.875, 0.137], ["In", 0.9973, 0.0062, 0.0888], ["In", 0.2553, 0.2405, 0.0912], ["In", 0.9946, 0.5039, 0.0928], ["In", 0.2522, 0.7482, 0.0938], ["In", 0.4998, 0.001, 0.0906], ["In", 0.7529, 0.2451, 0.0888], ["In", 0.5089, 0.4929, 0.0914], ["In", 0.7434, 0.7558, 0.0913], ["P", 0.124, 0.3709, 0.0515], ["P", 0.3767, 0.1156, 0.0397], ["P", 0.1365, 0.878, 0.0477], ["P", 0.3837, 0.6278, 0.0491], ["P", 0.6453, 0.3856, 0.0439], ["P", 0.8683, 0.1167, 0.0354], ["P", 0.6234, 0.8824, 0.0419], ["P", 0.8595, 0.6216, 0.0478], ["In", 0.9864, 0.2761, 0.0026], ["In", 0.2895, 0.9462, 0.9961], ["In", 0.9947, 0.7529, 0.0125], ["In", 0.2346, 0.5211, 0.0126], ["In", 0.5107, 0.2591, 0.0052], ["In", 0.7193, 0.9998, 0.9831], ["In", 0.52, 0.7327, 0.9993], ["In", 0.7641, 0.514, 0.9841], ["O", 0.1556, 0.713, 0.7216], ["O", 0.8052, 0.8652, 0.6329], ["N", 0.1786, 0.9742, 0.9458], ["Ta", 0.9802, 0.3253, 0.8966], ["Ta", 0.8044, 0.0418, 0.6184], ["O", 0.3292, 0.2846, 0.6093], ["O", 0.6571, 0.0223, 0.5805], ["N", 0.1325, 0.1718, 0.6047], ["O", 0.4515, 0.1172, 0.57], ["Ta", 0.1166, 0.9944, 0.62], ["O", 0.273, 0.0028, 0.5994], ["O", 0.82, 0.1987, 0.5986], ["O", 0.1995, 0.6538, 0.5672], ["N", 0.5422, 0.5497, 0.8775], ["O", 0.3237, 0.6405, 0.8649], ["O", 0.2956, 0.6222, 0.6711], ["O", 0.128, 0.9245, 0.6727], ["Ta", 0.0678, 0.8346, 0.7174], ["Ta", 0.17, 0.2879, 0.6485], ["O", 0.4695, 0.0423, 0.6499], ["Ta", 0.248, 0.2235, 0.829], ["Ta", 0.758, 0.3419, 0.6159], ["O", 0.6161, 0.3059, 0.6335], ["O", 0.1188, 0.9005, 0.8585], ["O", 0.7767, 0.6433, 0.6828], ["O", 0.7997, 0.5855, 0.5022], ["Ta", 0.0972, 0.7315, 0.5326], ["O", 0.2749, 0.199, 0.952], ["O", 0.262, 0.2057, 0.5239], ["Ta", 0.5308, 0.5059, 0.934], ["Ta", 0.0647, 0.2796, 0.7393], ["Ta", 0.8156, 0.7634, 0.9129], ["O", 0.9232, 0.775, 0.7218], ["O", 0.3835, 0.8132, 0.9658], ["N", 0.1622, 0.7331, 0.925], ["Ta", 0.6839, 0.2317, 0.9191], ["Ta", 0.4858, 0.8546, 0.7829], ["O", 0.0906, 0.2231, 0.8719], ["O", 0.2954, 0.3312, 0.8737], ["O", 0.1518, 0.8508, 0.5018], ["O", 0.9339, 0.5583, 0.7861], ["O", 0.9405, 0.6847, 0.8651], ["O", 0.7078, 0.0549, 0.6629], ["Ta", 0.1607, 0.1219, 0.9199], ["Ta", 0.1802, 0.5476, 0.7064], ["Ta", 0.5066, 0.9784, 0.5958], ["O", 0.1986, 0.4457, 0.9554], ["Ta", 0.7317, 0.9959, 0.5199], ["O", 0.0637, 0.2397, 0.9451], ["O", 0.8786, 0.9561, 0.7681], ["O", 0.5562, 0.6541, 0.651], ["O", 0.934, 0.3319, 0.7608], ["Sr", 0.4618, 0.2399, 0.6829], ["O", 0.3415, 0.8646, 0.8834], ["O", 0.417, 0.9783, 0.8132], ["Ta", 0.4255, 0.5644, 0.6477], ["Ta", 0.9252, 0.8076, 0.5936], ["O", 0.4476, 0.4408, 0.6771], ["O", 0.7211, 0.2764, 0.7964], ["O", 0.6283, 0.1615, 0.9708], ["Ta", 0.5715, 0.9737, 0.6921], ["O", 0.9813, 0.6872, 0.63], ["O", 0.9157, 0.0892, 0.8311], ["O", 0.7264, 0.8395, 0.9503], ["O", 0.2871, 0.5747, 0.757], ["O", 0.7056, 0.5109, 0.8176], ["N", 0.483, 0.695, 0.8035], ["O", 0.3785, 0.2185, 0.8018], ["N", 0.6891, 0.8504, 0.7034], ["Ta", 0.0052, 0.5648, 0.8405], ["Ta", 0.4746, 0.7969, 0.51], ["O", 0.8597, 0.4269, 0.6492], ["O", 0.7048, 0.7262, 0.8713], ["O", 0.0351, 0.2748, 0.6795], ["O", 0.7519, 0.6803, 0.5961], ["O", 0.3873, 0.5922, 0.9419], ["Ta", 0.0176, 0.0297, 0.7882], ["O", 0.9511, 0.4983, 0.5786], ["O", 0.1803, 0.3997, 0.7245], ["O", 0.1976, 0.436, 0.5337], ["Ta", 0.6153, 0.6292, 0.837], ["N", 0.0509, 0.4806, 0.8928], ["O", 0.8277, 0.9106, 0.4824], ["N", 0.0715, 0.8742, 0.5844], ["N", 0.9348, 0.7186, 0.5457], ["O", 0.3908, 0.8645, 0.4662], ["O", 0.7364, 0.053, 0.9175], ["O", 0.7422, 0.143, 0.5024], ["Ta", 0.6926, 0.749, 0.6516], ["N", 0.5846, 0.6925, 0.4898], ["O", 0.9148, 0.4026, 0.8426], ["O", 0.453, 0.849, 0.5673], ["Ta", 0.2702, 0.9461, 0.8405], ["Ta", 0.3035, 0.6576, 0.8062], ["Sr", 0.0378, 0.2927, 0.5389], ["Ta", 0.3014, 0.3462, 0.9317], ["O", 0.1513, 0.2939, 0.7923], ["O", 0.0852, 0.6064, 0.9938], ["N", 0.0082, 0.5565, 0.7019], ["N", 0.443, 0.3685, 0.9568], ["O", 0.5619, 0.0955, 0.7269], ["N", 0.8442, 0.2307, 0.8983], ["N", 0.7196, 0.4325, 0.5699], ["O", 0.7673, 0.6975, 0.7702], ["Ta", 0.8643, 0.5998, 0.7321], ["Ta", 0.9918, 0.5259, 0.6409], ["O", 0.6658, 0.3887, 0.9354], ["N", 0.6365, 0.9003, 0.7902], ["N", 0.9264, 0.4031, 0.9598], ["O", 0.1455, 0.6144, 0.8209], ["N", 0.6111, 0.6038, 0.9699], ["O", 0.2846, 0.8142, 0.7993], ["Ta", 0.8733, 0.0608, 0.8858], ["O", 0.2571, 0.2174, 0.6861], ["N", 0.1414, 0.4633, 0.6444], ["O", 0.0057, 0.0477, 0.9162], ["O", 0.0934, 0.8928, 0.7692], ["O", 0.9577, 0.0351, 0.6339], ["O", 0.5775, 0.8704, 0.6357], ["Ta", 0.0062, 0.5402, 0.9465], ["Sr", 0.5112, 0.3421, 0.5658], ["Ta", 0.3187, 0.7244, 0.9158], ["O", 0.35, 0.6817, 0.5097], ["O", 0.4651, 0.8781, 0.7258], ["Ta", 0.2888, 0.1581, 0.5772], ["O", 0.7758, 0.4702, 0.7393], ["O", 0.4269, 0.4664, 0.5118], ["O", 0.2738, 0.0928, 0.8757], ["O", 0.59, 0.2109, 0.8773], ["Ta", 0.8076, 0.3985, 0.7933], ["O", 0.099, 0.6305, 0.4858], ["Ta", 0.3043, 0.5414, 0.5423], ["Ta", 0.7622, 0.8507, 0.7566], ["O", 0.8468, 0.956, 0.5644], ["O", 0.067, 0.1308, 0.4858], ["Ta", 0.077, 0.8683, 0.9163], ["O", 0.8879, 0.8933, 0.885], ["Sr", 0.5692, 0.1402, 0.8049], ["O", 0.9589, 0.8297, 0.9545], ["N", 0.8688, 0.6266, 0.942], ["N", 0.5863, 0.9371, 0.5046], ["Ta", 0.8145, 0.5678, 0.5582], ["N", 0.04, 0.1205, 0.7442], ["O", 0.1807, 0.0685, 0.8097], ["O", 0.9121, 0.3675, 0.4871], ["O", 0.3954, 0.5173, 0.592]]}, "definitions": "The barrier for holes is the channel's valence edge less the insulator's, and that for electrons is the insulator's conduction edge less the channel's. By our own rule, the glass's valence edge passes over one filled level for every 20 anions, which in oxides usually puts it 0.2 to 0.7 eV under the highest, and with nitrogen can put it further. Its conduction edge passes over up to as many empty levels that are spread over fewer than ten atoms.", "run_times": ["r²SCAN and HSE06 on the channel's crystal in our DFT code (8 atoms): 28 s on 16 vCPUs (AMD EPYC).", "melt, quench and vibrations of the glass with PET-MAD, 6 runs (94 atoms): 1,046 to 1,447 s each on 4 vCPUs (Intel Xeon).", "r²SCAN relaxation of the glass in our DFT code, 6 runs (94 atoms): 222 to 1,419 s each on 16 vCPUs (Intel Xeon).", "levels of the glass in our DFT code, once with HSE06 and twice with dielectric-dependent PBE0, 6 runs (94 atoms): 174 to 689 s each on 16 vCPUs (AMD EPYC, Intel Xeon).", "melt and quench of the insulator on the channel with PET-MAD, 10 runs (234 atoms): 717 to 6,913 s each on 16 vCPUs (AMD EPYC, Intel Xeon).", "r²SCAN relaxation of the stack in our DFT code, 10 runs (234 atoms): 227 to 833 s each on 16 vCPUs (AMD EPYC, Intel Xeon)."]}